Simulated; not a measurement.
{"formula": "La2O3", "space_group": "Ia-3", "property": "a dopant's or impurity's charge states, levels and formation energy", "of": {"defect": "Mo on La's site", "site": ["La", "8a", 0, 0, 0]}, "series": ["Guests on La's site in La2O3 (Ia-3)", "Mo on La's site in different crystals"], "results": {"r²SCAN": {"method": {"name": "r²SCAN supercell at one k-point, searched from several starting structures in PBEsol, corrected for its size, and set against HSE06's band edges, with the energies of the states that are stable or nearly so from a larger supercell of 160 atoms", "program": "VASP 6.6.1 for the supercells and the alignment of the band edges, and our DFT code for the host's permittivities, gap in HSE06 and competing phases, with our own scripts for the search, the relaxations and the size correction", "known_error": "As it's run here, against 33 measured levels of 4d and 5d metals on a site (21 in Si or Ge), this method was 0.18 eV off on average, or 14% of the gap (35% at worst), and mostly too high, where guessing mid-gap is 26% off. Any that it didn't find in the gap (5) count as at its edge. That passed our mark. The tests of the method as it's run here weren't blind: the calculation, and our rules for which values count, were refined after results on those cases had been seen, though nothing was fitted to them. Formation energies were checked only for 8 interstitial 3d metals in Si, and were 0.43 eV (16%) from measured ones on average, and mostly too low.", "formation_energies": "They are VASP's, all lowered by 0.18 eV, which is our DFT code's difference from it on single points at a charge of +3, each with its own elements. That is because VASP's PAW files here are lighter."}, "values": {"host_band_gap_in_HSE06_eV": 4.92, "stable_charges": [3, 2, 1, 0, -1, -2], "further_charges_may_be_stable": true, "transition_levels": [{"charges": "+3/+2", "above_valence_band_eV": 2.54, "below_conduction_band_eV": 2.38}, {"charges": "+2/+1", "above_valence_band_eV": 2.97, "below_conduction_band_eV": 1.95}, {"charges": "+1/0", "above_valence_band_eV": 3.27, "below_conduction_band_eV": 1.66}, {"charges": "0/-1", "above_valence_band_eV": 4.72, "below_conduction_band_eV": 0.2}, {"charges": "-1/-2", "above_valence_band_eV": 4.74, "below_conduction_band_eV": 0.19}], "formation_energy_with_fermi_level_at_valence_band_top_eV": {"+3": -6.71, "+2": -4.17, "+1": -1.2, "0": 2.07, "-1": 6.8, "-2": 11.53}, "formation_energy_with_fermi_level_in_mid_gap_eV": 0.67, "growth_for_these_energies": {"favours_the_defect": "most", "chemical_potentials_from_elements_at_0_K_eV": {"Mo": 0.0, "La": -3.84}, "in_equilibrium_with": ["elemental Mo", "solid La₅Mo₂O₁₂ (structure by analogy)"]}, "unpaired_electrons": {"+3": 0, "+2": 1, "+1": 2, "0": 3, "-1": 2, "-2": 1}, "capture_of_a_carrier": {"charge_before": 2, "captures": "hole", "zero_phonon_line_eV": 2.54, "relaxation_energy_eV": 1.05, "mean_phonon_energy_meV": 62, "huang_rhys_factor": 16.9, "classical_barrier_to_nonradiative_capture_eV": 0.53, "emission_peak_if_radiative_eV": 1.49, "emission_width_at_300_K_eV": 0.66}}, "bader_charges": {"method": "Bader's partition of r²SCAN's density in our DFT code, on VASP's structures and spins, in units of e. They are usually much smaller than formal charges.", "doubt": "For this defect, or for many in silicon, our DFT code warned of the partition, or left some electrons in basins without a nucleus. So all these charges may be far off.", "by_the_cell's_charge": {"+3": {"guest": 2.87, "atom_that_it_replaces": 2.11, "nearest_neighbours": [{"element": "O", "count": 6, "mean_charge": -1.24, "in_the_perfect_crystal": -1.4}]}, "+2": {"guest": 2.58, "atom_that_it_replaces": 2.11, "nearest_neighbours": [{"element": "O", "count": 6, "mean_charge": -1.29, "in_the_perfect_crystal": -1.4}]}, "+1": {"guest": 2.25, "atom_that_it_replaces": 2.11, "nearest_neighbours": [{"element": "O", "count": 6, "mean_charge": -1.33, "in_the_perfect_crystal": -1.4}]}, "0": {"guest": 1.86, "atom_that_it_replaces": 2.11, "nearest_neighbours": [{"element": "O", "count": 6, "mean_charge": -1.36, "in_the_perfect_crystal": -1.4}]}, "−1": {"guest": 1.21, "atom_that_it_replaces": 2.11, "nearest_neighbours": [{"element": "O", "count": 3, "mean_charge": -1.32, "in_the_perfect_crystal": -1.4}]}, "−2": {"guest": 0.9, "atom_that_it_replaces": 2.11, "nearest_neighbours": [{"element": "O", "count": 3, "mean_charge": -1.34, "in_the_perfect_crystal": -1.4}]}, "−3": {"guest": 1.19, "atom_that_it_replaces": 2.11, "nearest_neighbours": [{"element": "O", "count": 3, "mean_charge": -1.33, "in_the_perfect_crystal": -1.4}]}}}, "second_code": {"method": "Our DFT code repeated the stable states in r²SCAN as single points on VASP's structures and spins, with its own PAW files and its own energies of the elements. It then searched each for a lower electronic state, with the spin free and the atoms held. The structures, the band edges, any change in a larger supercell and any hydrogen-like estimate are taken from the first calculation, so those aren't checked.", "levels_above_valence_band": {"(+3/+2)": {"VASP_eV": 2.54, "dft_eV": 2.56, "difference_as_percent_of_the_gap": 0.3}, "(+2/+1)": {"VASP_eV": 2.97, "dft_eV": 2.98, "difference_as_percent_of_the_gap": 0.2}, "(+1/0)": {"VASP_eV": 3.27, "dft_eV": 3.29, "difference_as_percent_of_the_gap": 0.3}, "(0/−1)": {"VASP_eV": 4.72, "dft_eV": 4.74, "difference_as_percent_of_the_gap": 0.2}, "(−1/−2)": {"VASP_eV": 4.74, "dft_eV": 4.73, "difference_as_percent_of_the_gap": -0.2}}, "formation_energy_from_the_elements_in_mid_gap": {"VASP_eV": 4.7, "dft_eV": 4.51, "difference_as_percent": -3.9}, "search_by_charge": {"+3": "It found no state more than 0.05 eV lower.", "+2": "It found no state more than 0.05 eV lower.", "+1": "It found no state more than 0.05 eV lower.", "0": "It found no state more than 0.05 eV lower.", "−1": "It found no state more than 0.05 eV lower.", "−2": "It found no state more than 0.05 eV lower.", "−3": "It found no state more than 0.05 eV lower."}}, "g0w0": {"method": "Our DFT code ran G₀W₀ from r²SCAN, without spin–orbit coupling, on the host's own cell, with a k-mesh of 2×2×2, and on the defect's closed shells, with the supercell's 80 sites and one k-point. A closed shell's quasiparticle gives the level with the atoms held, and our own code corrects that for the cell's size, taking its charge as a point. VASP's energy of the relaxation that follows is added where an electron leaves, and subtracted where one arrives. A level that takes several electrons at once is the mean of its steps. These levels weren't converged in the cell's size or checked against measurements, and a d or f level can depend strongly on the functional from which G₀W₀ starts.", "host's_gap_eV": 5.26, "levels": {"(+3/+2)": {"r²SCAN's_level_as_percent_of_HSE06's_gap": 52, "G₀W₀'s_level_above_its_valence_band_eV": 2.57, "as_percent_of_its_gap": 49, "steps": [{"from_charge": 3, "to_charge": 2, "G₀W₀'s_level_with_the_atoms_held_eV": 3.54, "r²SCAN's_relaxation_energy_eV": 0.92, "change_in_a_larger_supercell_eV": -0.04}]}}}}, "HSE06": {"method": {"name": "HSE06 supercell at one k-point, with the atoms relaxed from where r²SCAN left them after a search in PBEsol, and also from where the other hybrid did, and corrected for its size, with r²SCAN's changes of energy in a larger supercell of 160 atoms", "program": "Our DFT code, after the semilocal runs in VASP 6.6.1, with our own scripts for the search, the relaxations and the size correction", "known_error": "As it's run here, against 33 measured levels of 4d and 5d metals on a site (21 in Si or Ge), this method was 0.12 eV off on average, or 10% of the gap (32% at worst), and mostly too high, where guessing mid-gap is 26% off. Any that it didn't find in the gap (6) count as at its edge. That passed our mark. The tests of the method as it's run here weren't blind: the calculation, and our rules for which values count, were refined after results on those cases had been seen, though nothing was fitted to them."}, "values": {"host_band_gap_eV": 4.94, "stable_charges": [3, 2, 1, 0, -1, -2], "transition_levels": [{"charges": "+3/+2", "above_valence_band_eV": 2.32, "below_conduction_band_eV": 2.63}, {"charges": "+2/+1", "above_valence_band_eV": 2.86, "below_conduction_band_eV": 2.08}, {"charges": "+1/0", "above_valence_band_eV": 3.21, "below_conduction_band_eV": 1.73}, {"charges": "0/-1", "above_valence_band_eV": 4.66, "below_conduction_band_eV": 0.28}, {"charges": "-1/-2", "above_valence_band_eV": 4.67, "below_conduction_band_eV": 0.27}], "capture_of_a_carrier": {"charge_before": 3, "captures": "electron", "zero_phonon_line_eV": 2.63, "relaxation_energy_eV": 1.06, "mean_phonon_energy_meV": 74, "huang_rhys_factor": 14.4, "classical_barrier_to_nonradiative_capture_eV": 0.58, "emission_peak_if_radiative_eV": 1.57, "emission_width_at_300_K_eV": 0.7}}}, "DD-RSH-CAM": {"method": {"name": "DD-RSH-CAM supercell at one k-point, with the atoms relaxed from where r²SCAN left them after a search in PBEsol, and also from where the other hybrid did, and corrected for its size, with r²SCAN's changes of energy in a larger supercell of 160 atoms", "program": "Our DFT code, after the semilocal runs in VASP 6.6.1, with our own scripts for the search, the relaxations and the size correction", "known_error": "As it's run here, against 31 measured levels of 4d and 5d metals on a site (21 in Si or Ge), this method was 0.17 eV off on average, or 13% of the gap (32% at worst), and mostly too high, where guessing mid-gap is 25% off. Any that it didn't find in the gap (6) count as at its edge. That passed our mark. It gave no value for 2 more. The tests of the method as it's run here weren't blind: the calculation, and our rules for which values count, were refined after results on those cases had been seen, though nothing was fitted to them."}, "values": {"host_band_gap_eV": 6.22, "stable_charges": [3, 2, 1, 0, -2, -3], "further_charges_may_be_stable": true, "transition_levels": [{"charges": "+3/+2", "above_valence_band_eV": 2.89, "below_conduction_band_eV": 3.33}, {"charges": "+2/+1", "above_valence_band_eV": 3.54, "below_conduction_band_eV": 2.68}, {"charges": "+1/0", "above_valence_band_eV": 3.89, "below_conduction_band_eV": 2.33}, {"charges": "0/-2", "above_valence_band_eV": 5.62, "below_conduction_band_eV": 0.6}, {"charges": "-2/-3", "above_valence_band_eV": 6.15, "below_conduction_band_eV": 0.07}], "capture_of_a_carrier": {"charge_before": 3, "captures": "electron", "zero_phonon_line_eV": 3.33, "relaxation_energy_eV": 1.24, "mean_phonon_energy_meV": 79, "huang_rhys_factor": 15.7, "classical_barrier_to_nonradiative_capture_eV": 0.87, "emission_peak_if_radiative_eV": 2.08, "emission_width_at_300_K_eV": 0.77}}}}, "agreement": "The functionals r²SCAN, HSE06 and DD-RSH-CAM agree that this defect can turn positive (a donor level) or negative (an acceptor level), but not on its charges: in r²SCAN and HSE06 it is stable at a charge of +3, +2, +1, 0, −1 and −2; in DD-RSH-CAM at +3, +2, +1, 0, −2 and −3. A level counts here however deep it is, and needn't dope the crystal. In r²SCAN a state at a disputed charge isn't counted, so that difference may not be real. Further charges may be stable in r²SCAN and DD-RSH-CAM. Of the levels that can be compared, (+3/+2) differs most: r²SCAN, HSE06 and DD-RSH-CAM put it 52%, 47% and 46% of the way up their gaps, and differ by 6% of the gap. These results aren't independent: the hybrids start from r²SCAN's structures and spins, or from each other's, and try no other charge, and r²SCAN takes HSE06's band edges. At a charge of −2 their spins differ, with a net moment of 1 μB in r²SCAN, 3 μB in HSE06 and 3 μB in DD-RSH-CAM.", "formation_energy_from_the_elements_in_mid_gap": {"about": "The guest comes from its element at 0 K, and any atom that it replaces returns to its own, so no compound limits their chemical potentials. The Fermi level is in the middle of HSE06's gap, and each method has its own lowest charge there. The elements have r²SCAN's structures and magnetic orders in each method, but for weak moments and moves worth under 0.05 eV, and any change that r²SCAN found in a larger supercell is added in each. Unless it's noted otherwise, the r²SCAN and rev-vdW-DF2 values are VASP's, shifted by our DFT code's difference from it on single points in r²SCAN. The HSE06 value comes from the same code and supercells as its levels, with no dispersion forces. The rev-vdW-DF2 value comes from single points in VASP on r²SCAN's structures and spins, at each charge within 0.5 eV of the lowest in r²SCAN. HSE06's and rev-vdW-DF2's formation energies haven't been checked against measurements. The charge in mid-gap is +3 in r²SCAN, +2 in HSE06, +3 in rev-vdW-DF2. HSE06's value rests on elemental La and Mo, and a hybrid is poorly suited to a metal with partly filled d bands.", "r²SCAN": {"program": "VASP, shifted towards our DFT code", "charge": 3, "energy_eV": 4.51}, "HSE06": {"program": "our DFT code", "charge": 2, "energy_eV": 4.77, "by_charge_with_fermi_level_at_valence_band_top_eV": {"+3": -2.5, "+2": -0.18, "+1": 2.69, "0": 5.9, "−1": 10.56, "−2": 15.23}}, "rev-vdW-DF2": {"program": "VASP, shifted towards our DFT code", "charge": 3, "energy_eV": 4.73}, "agreement": {"on_the_sign": "they agree", "spread_eV": 0.26, "spread_as_percent_of_the_mean_size": 6}}, "explaining_quantities": {"about": "These are for the first supercell, and the charges that came out stable, except those whose energy is only an estimate. Each functional relaxes from the last one's structure, and stops once it's predicted to gain under 8 meV more (16 in r²SCAN, after its first step), so distances may be a few hundredths of an Å off its own minimum, or still the last one's. One k-point can split bonds that should be equal, by as much as 6% for a soft centre in a narrow gap, and so a splitting of that size doesn't show a real distortion. A guest's move off its site may be false too. Orbitals are Kohn–Sham ones at the supercell's one k-point, which misses the band edges, and count from that functional's own valence-band top with no correction for the cell's charge, so they aren't transition levels. The nearest atoms needn't all be bonded.", "host_band_edges_on_r²SCAN's_structure_with_the_mean_potentials_aligned": {"r²SCAN": {"valence_band_top_eV": 0.0, "conduction_band_bottom_eV": 3.9}, "HSE06": {"valence_band_top_eV": -0.68, "conduction_band_bottom_eV": 4.25}}, "host_static_permittivity_in_r²SCAN_principal_values": [17.3, 17.3, 17.3], "r²SCAN": {"moments_and_shares": "within VASP's atomic spheres", "nearest_atoms_of_the_replaced_atom_Å": {"O": [2.45, 2.45, 2.45, 2.45, 2.45, 2.45]}, "by_charge": {"+3": {"nearest_atoms_Å": {"O": [1.96, 1.96, 1.96, 1.96, 1.96, 1.96]}, "guest_off_its_site_Å": 0.0, "largest_move_of_a_host_atom_Å": 0.54, "the_cell's_moment_μB": 0, "highest_filled_orbital": {"eV": -0.12, "percent_on_the_guest": 0}, "lowest_empty_orbital": {"eV": 2.59, "percent_on_the_guest": 72}}, "+2": {"nearest_atoms_Å": {"O": [1.95, 1.95, 2.07, 2.08, 2.08, 2.1]}, "guest_off_its_site_Å": 0.0, "largest_move_of_a_host_atom_Å": 0.55, "the_cell's_moment_μB": 1, "moment_on_the_guest_μB": 0.84, "highest_filled_orbital": {"eV": 1.95, "percent_on_the_guest": 70}, "lowest_empty_orbital": {"eV": 2.82, "percent_on_the_guest": 75}}, "+1": {"nearest_atoms_Å": {"O": [2.08, 2.08, 2.08, 2.09, 2.2, 2.21]}, "guest_off_its_site_Å": 0.0, "largest_move_of_a_host_atom_Å": 0.4, "the_cell's_moment_μB": 2, "moment_on_the_guest_μB": 1.7, "highest_filled_orbital": {"eV": 2.3, "percent_on_the_guest": 74}, "lowest_empty_orbital": {"eV": 2.98, "percent_on_the_guest": 77}}, "0": {"no_atom_moved_in_this_functional": true, "nearest_atoms_Å": {"O": [2.23, 2.23, 2.23, 2.23, 2.23, 2.23]}, "guest_off_its_site_Å": 0.0, "largest_move_of_a_host_atom_Å": 0.24, "the_cell's_moment_μB": 3, "moment_on_the_guest_μB": 2.54, "highest_filled_orbital": {"eV": 2.4, "percent_on_the_guest": 78}, "lowest_empty_orbital": {"eV": 4.04, "percent_on_the_guest": 1}}, "-1": {"nearest_atoms_Å": {"O": [1.94, 1.94, 1.94], "La": [3.44, 3.44, 3.45]}, "guest_off_its_site_Å": 1.02, "largest_move_of_a_host_atom_Å": 0.47, "the_cell's_moment_μB": 2, "moment_on_the_guest_μB": 1.63, "highest_filled_orbital": {"eV": 2.6, "percent_on_the_guest": 75}, "lowest_empty_orbital": {"eV": 4.16, "percent_on_the_guest": 1}}, "-2": {"nearest_atoms_Å": {"O": [1.96, 1.98, 2.01], "La": [3.29, 3.29, 3.32]}, "guest_off_its_site_Å": 1.14, "largest_move_of_a_host_atom_Å": 0.48, "the_cell's_moment_μB": 1, "moment_on_the_guest_μB": 0.93, "highest_filled_orbital": {"eV": 3.77, "percent_on_the_guest": 70}, "lowest_empty_orbital": {"eV": 4.16, "percent_on_the_guest": 2}}, "-3": {"is_settled": false, "nearest_atoms_Å": {"O": [1.92, 1.93, 1.96, 3.32, 3.34, 3.41]}, "guest_off_its_site_Å": 0.96, "largest_move_of_a_host_atom_Å": 0.42, "the_cell's_moment_μB": 2, "moment_on_the_guest_μB": 1.64, "highest_filled_orbital": {"eV": 3.43, "percent_on_the_guest": 6}, "lowest_empty_orbital": {"eV": 4.17, "percent_on_the_guest": 8}}}}, "HSE06": {"moments_and_shares": "Hirshfeld's and Voronoi's, in our DFT code", "nearest_atoms_of_the_replaced_atom_Å": {"O": [2.45, 2.45, 2.45, 2.45, 2.45, 2.45]}, "by_charge": {"+3": {"nearest_atoms_Å": {"O": [1.94, 1.95, 1.95, 1.95, 1.95, 1.95]}, "guest_off_its_site_Å": 0.0, "largest_move_of_a_host_atom_Å": 0.56, "the_cell's_moment_μB": 0, "highest_filled_orbital": {"eV": -0.13, "percent_on_the_guest": 0}, "lowest_empty_orbital": {"eV": 3.74, "percent_on_the_guest": 59}}, "+2": {"nearest_atoms_Å": {"O": [1.93, 1.93, 2.06, 2.07, 2.07, 2.09]}, "guest_off_its_site_Å": 0.01, "largest_move_of_a_host_atom_Å": 0.57, "the_cell's_moment_μB": 1, "moment_on_the_guest_μB": 0.81, "highest_filled_orbital": {"eV": 1.82, "percent_on_the_guest": 56}, "lowest_empty_orbital": {"eV": 4.11, "percent_on_the_guest": 61}}, "+1": {"nearest_atoms_Å": {"O": [2.07, 2.08, 2.08, 2.08, 2.2, 2.2]}, "guest_off_its_site_Å": 0.0, "largest_move_of_a_host_atom_Å": 0.41, "the_cell's_moment_μB": 2, "moment_on_the_guest_μB": 1.66, "highest_filled_orbital": {"eV": 2.16, "percent_on_the_guest": 61}, "lowest_empty_orbital": {"eV": 4.3, "percent_on_the_guest": 64}}, "0": {"nearest_atoms_Å": {"O": [2.23, 2.23, 2.23, 2.23, 2.23, 2.24]}, "guest_off_its_site_Å": 0.0, "largest_move_of_a_host_atom_Å": 0.23, "the_cell's_moment_μB": 3, "moment_on_the_guest_μB": 2.53, "highest_filled_orbital": {"eV": 2.3, "percent_on_the_guest": 67}, "lowest_empty_orbital": {"eV": 5.12, "percent_on_the_guest": 0}}, "-1": {"nearest_atoms_Å": {"O": [1.94, 1.94, 1.94], "La": [3.45, 3.45, 3.45]}, "guest_off_its_site_Å": 1.02, "largest_move_of_a_host_atom_Å": 0.46, "the_cell's_moment_μB": 2, "moment_on_the_guest_μB": 1.69, "highest_filled_orbital": {"eV": 3.06, "percent_on_the_guest": 58}, "lowest_empty_orbital": {"eV": 5.22, "percent_on_the_guest": 1}}, "-2": {"nearest_atoms_Å": {"O": [2.0, 2.13, 2.14, 3.37, 3.39], "La": [3.33]}, "guest_off_its_site_Å": 1.05, "largest_move_of_a_host_atom_Å": 0.54, "the_cell's_moment_μB": 3, "moment_on_the_guest_μB": 2.51, "highest_filled_orbital": {"eV": 3.49, "percent_on_the_guest": 56}, "lowest_empty_orbital": {"eV": 5.23, "percent_on_the_guest": 3}}}}, "DD-RSH-CAM": {"moments_and_shares": "Hirshfeld's and Voronoi's, in our DFT code", "nearest_atoms_of_the_replaced_atom_Å": {"O": [2.45, 2.45, 2.45, 2.45, 2.45, 2.45]}, "by_charge": {"+3": {"nearest_atoms_Å": {"O": [1.92, 1.92, 1.92, 1.93, 1.93, 1.93]}, "guest_off_its_site_Å": 0.0, "largest_move_of_a_host_atom_Å": 0.58, "the_cell's_moment_μB": 0, "highest_filled_orbital": {"eV": -0.13, "percent_on_the_guest": 0}, "lowest_empty_orbital": {"eV": 5.25, "percent_on_the_guest": 59}}, "+2": {"nearest_atoms_Å": {"O": [1.91, 1.91, 2.06, 2.07, 2.07, 2.08]}, "guest_off_its_site_Å": 0.0, "largest_move_of_a_host_atom_Å": 0.59, "the_cell's_moment_μB": 1, "moment_on_the_guest_μB": 0.84, "highest_filled_orbital": {"eV": 1.51, "percent_on_the_guest": 53}, "lowest_empty_orbital": {"eV": 5.61, "percent_on_the_guest": 61}}, "+1": {"nearest_atoms_Å": {"O": [2.06, 2.06, 2.06, 2.07, 2.19, 2.2]}, "guest_off_its_site_Å": 0.0, "largest_move_of_a_host_atom_Å": 0.42, "the_cell's_moment_μB": 2, "moment_on_the_guest_μB": 1.7, "highest_filled_orbital": {"eV": 1.92, "percent_on_the_guest": 59}, "lowest_empty_orbital": {"eV": 5.85, "percent_on_the_guest": 64}}, "0": {"nearest_atoms_Å": {"O": [2.23, 2.23, 2.23, 2.23, 2.23, 2.23]}, "guest_off_its_site_Å": 0.0, "largest_move_of_a_host_atom_Å": 0.23, "the_cell's_moment_μB": 3, "moment_on_the_guest_μB": 2.59, "highest_filled_orbital": {"eV": 2.08, "percent_on_the_guest": 65}, "lowest_empty_orbital": {"eV": 6.42, "percent_on_the_guest": 0}}, "-2": {"nearest_atoms_Å": {"O": [2.02, 2.13, 2.14, 3.37, 3.38], "La": [3.36]}, "guest_off_its_site_Å": 1.02, "largest_move_of_a_host_atom_Å": 0.54, "the_cell's_moment_μB": 3, "moment_on_the_guest_μB": 2.7, "highest_filled_orbital": {"eV": 4.01, "percent_on_the_guest": 47}, "lowest_empty_orbital": {"eV": 6.54, "percent_on_the_guest": 1}}, "-3": {"nearest_atoms_Å": {"O": [1.91, 1.92, 1.94, 3.38, 3.39], "La": [3.44]}, "guest_off_its_site_Å": 0.97, "largest_move_of_a_host_atom_Å": 0.47, "the_cell's_moment_μB": 2, "moment_on_the_guest_μB": 1.75, "highest_filled_orbital": {"eV": 4.43, "percent_on_the_guest": 1}, "lowest_empty_orbital": {"eV": 6.54, "percent_on_the_guest": 1}}}}}, "structure": {"host": {"relaxed_in": "r²SCAN", "relaxed_by": "our DFT code", "cell": {"a": 11.379}, "sites": [["La", "8a", 0, 0, 0], ["La", "24d", 0.2789, 0, 0.25], ["O", "48e", 0.102, 0.1393, 0.6285]], "starting_structure": "a calculated one from the Materials Project"}, "defect_in_r²SCAN": {"supercell_vectors_Å": [[0.0, 0.0, -11.379], [0.0, 11.379, 0.0], [11.379, 0.0, 0.0]], "the_16_nearest_atoms_from_the_guest_by_charge_Å": {"+3": [["O", -0.75, 1.3, 1.26], ["O", -1.26, 0.74, -1.3], ["O", 1.3, 1.26, -0.75], ["O", -1.3, -1.27, 0.75], ["O", 1.26, -0.75, 1.3], ["O", 0.75, -1.3, -1.26], ["La", 2.46, 0.05, -2.82], ["La", 2.82, -2.46, -0.05], ["La", -2.82, 2.46, 0.05], ["La", -0.05, 2.82, -2.46], ["La", -2.46, -0.04, 2.82], ["La", 0.05, -2.82, 2.46], ["La", -3.17, -0.08, -2.85], ["La", 3.17, 0.07, 2.85], ["La", -0.07, -2.85, -3.17], ["La", 2.85, 3.17, 0.07]], "+2": [["O", -1.25, 0.75, -1.29], ["O", 1.25, -0.74, 1.3], ["O", 0.87, -1.35, -1.3], ["O", 1.35, 1.32, -0.87], ["O", -1.35, -1.32, 0.87], ["O", -0.88, 1.37, 1.32], ["La", -2.44, -0.04, 2.8], ["La", 0.03, -2.8, 2.44], ["La", -0.03, 2.8, -2.44], ["La", -2.79, 2.45, 0.07], ["La", 2.45, 0.04, -2.79], ["La", 2.8, -2.45, -0.06], ["La", -0.06, -2.83, -3.15], ["La", -2.83, -3.15, -0.05], ["La", 0.05, 2.83, 3.16], ["La", 2.83, 3.16, 0.06]], "+1": [["O", 1.37, 1.31, -0.86], ["O", -1.37, -1.31, 0.86], ["O", 1.32, -0.88, 1.35], ["O", -1.32, 0.87, -1.36], ["O", -0.97, 1.43, 1.37], ["O", 0.96, -1.43, -1.38], ["La", 0.04, -2.78, 2.42], ["La", -0.05, 2.77, -2.43], ["La", -2.44, -0.03, 2.78], ["La", 2.43, 0.01, -2.79], ["La", 2.79, -2.44, -0.06], ["La", -2.79, 2.44, 0.04], ["La", 0.04, 2.82, 3.15], ["La", 3.15, 0.05, 2.82], ["La", -0.04, -2.83, -3.15], ["La", 2.82, 3.15, 0.05]], "0": [["O", 1.38, -0.98, 1.45], ["O", -0.99, 1.45, 1.38], ["O", 0.99, -1.45, -1.38], ["O", -1.45, -1.38, 0.99], ["O", 1.45, 1.38, -0.99], ["O", -1.38, 0.98, -1.45], ["La", 2.43, 0.03, -2.78], ["La", -0.03, 2.78, -2.43], ["La", -2.78, 2.43, 0.02], ["La", 2.78, -2.43, -0.02], ["La", 0.03, -2.78, 2.43], ["La", -2.43, -0.03, 2.78], ["La", 3.14, 0.03, 2.82], ["La", 2.82, 3.14, 0.04], ["La", -0.04, -2.82, -3.14], ["La", 0.04, 2.82, 3.14]], "-1": [["O", 0.88, 0.73, -1.56], ["O", -1.56, 0.88, 0.73], ["O", 0.73, -1.56, 0.88], ["La", -0.47, 2.23, 2.58], ["La", 2.58, -0.47, 2.23], ["La", 2.23, 2.58, -0.48], ["O", -2.47, -2.26, 0.86], ["O", 0.86, -2.47, -2.26], ["O", -2.26, 0.86, -2.47], ["O", 0.92, 0.58, 3.64], ["O", 3.65, 0.92, 0.58], ["O", 0.58, 3.65, 0.92], ["La", -3.11, -0.61, 2.27], ["La", 2.28, -3.11, -0.62], ["La", -0.62, 2.27, -3.11], ["La", -0.67, -3.39, 1.89]], "-2": [["O", 0.62, -1.65, 0.85], ["O", 0.76, 0.73, -1.68], ["O", -1.72, 0.83, 0.62], ["La", 2.48, -0.48, 2.11], ["La", -0.53, 2.14, 2.45], ["La", 2.13, 2.49, -0.53], ["O", 0.76, -2.51, -2.33], ["O", -2.57, -2.31, 0.79], ["O", -2.35, 0.82, -2.57], ["O", 0.85, 0.52, 3.61], ["O", 0.49, 3.63, 0.83], ["O", 3.64, 0.89, 0.49], ["La", 2.18, -3.14, -0.68], ["La", -3.18, -0.64, 2.18], ["La", -0.69, 2.23, -3.17], ["La", 1.79, -0.69, -3.44]], "-3, not settled": [["O", 0.84, 0.76, -1.56], ["O", 0.83, -1.54, 0.81], ["O", -1.56, 0.89, 0.78], ["O", -2.32, -2.22, 0.86], ["O", -2.16, 0.85, -2.41], ["O", 0.92, -2.44, -2.2], ["La", -0.41, 2.22, 2.59], ["La", 2.35, 2.52, -0.52], ["La", 2.59, -0.55, 2.3], ["O", 0.64, 3.63, 0.92], ["O", 0.99, 0.64, 3.65], ["O", 3.68, 0.92, 0.67], ["La", -3.06, -0.62, 2.29], ["La", -0.54, 2.27, -3.1], ["La", -3.33, 1.9, -0.62], ["La", -0.52, -3.35, 1.97]]}}}, "notes": {"on all the methods": ["Charges from +3 to −3 were calculated, in a supercell of 80 atoms whose images lie 11.4 Å apart. There, at one mean-value k-point, away from Γ, VASP relaxed 134 defect structures with PBEsol, and then, with r²SCAN, the best at each charge that the defect held. A relaxation stops, often at its first step in the second functional, once it is predicted to gain under 4 meV more in the first or 8 meV in the second (16 after its first step), and that gain is counted. One that runs out of steps may have up to 50 meV left. The size correction (after Kumagai and Oba) uses a static permittivity of 17.3. Of the structures in PBEsol, 52 began from random distortions on the reported site, at charges of +3, +2, +1, 0, −1, −2 and −3. Where PBEsol left other forms near the best there, the lowest few were relaxed in r²SCAN too. Last, six in PBEsol began from the best structure of a nearby charge. That stage found no clearly lower state that is counted. Afterwards the best structure on the reported site was relaxed again in r²SCAN with another net moment: 3 μB at −2, 2 μB at −3 and 4 μB at −3. Such starting structures were picked by the spins that a hybrid or a second code had found in a first pass, by close d orbitals, or by the next charge's new spin. That gave a lower state, in the first supercell by 0.56 eV at −3 (from 0 to 2 μB). With 3 μB at −2 it is lower in the first supercell but higher in the larger one, and isn't counted. Each of two sites of La had its own search through the charges. The numbers here are for the site La1, on which the defect costs least in r²SCAN, to within 0.05 eV, at a charge of 0.", "The levels on the other site are only for information, and are from r²SCAN's energies in the first supercell, counted from HSE06's valence-band top. On La2 it costs 0.20 eV less in mid-gap, and has (+3/+2) at 2.54 eV; (+2/+1) at 3.25 eV; (+1/0) at 3.75 eV; (0/−1) at 3.90 eV; (−1/−2) at 4.73 eV; (−2/−3) at 4.84 eV.", "Only the nearest neighbours are listed, so longer bonds may be left out.", "An element's sites are numbered in the order in which the structure lists them.", "Every value leaves out spin–orbit coupling, which in r²SCAN hardly changes the host's gap.", "The host was relaxed with its symmetry kept. On a coarser k-mesh that both codes took, VASP's gap with the supercell's PAW files differs from our DFT code's in HSE06 by +0.018 eV (+0.4%), and in DD-RSH-CAM by −0.001 eV (+0.0%).", "DD-RSH-CAM's share of exact exchange comes from the electronic permittivity in r²SCAN, and wasn't made self-consistent. Fitted to the screening in the random-phase approximation on r²SCAN's bands, its inverse range is 1.35 Å⁻¹.", "The search can still miss a lower structure. In 91 settled defects of a random sample, twelve further random starting structures at each charge that they held lowered the least energy at some Fermi level by over 0.1 eV in 11, in r²SCAN's first supercell. The median of those falls was 0.4 eV (17% of the gap), and the largest 1.9 eV. Counting unstable charges too, 27 of 424 states fell by over 0.1 eV. This record's values include no such further random structures.", "To scale any error here, 0.1 eV is 2% of this crystal's gap in HSE06. The tests and other runs of ours that the methods' notes cite mostly used earlier builds of the programs."], "on r²SCAN": ["Aligned by the mean electrostatic potential, HSE06's valence-band top lies 0.67 eV below r²SCAN's, and its conduction-band bottom 0.35 eV above r²SCAN's, whose gap is 3.90 eV with the supercell's settings. Unless it is said below, a deep level stays put while those edges move, so its depth changes by that edge's shift.", "With r²SCAN, VASP also relaxed the states that are stable or nearly so in a larger supercell, of 160 atoms whose images lie 16.1 Å apart, and corrected them likewise. That changed their energies by +0.02 eV at +3, −0.02 eV at +2, −0.01 eV at +1, +0.01 eV at 0, −0.01 eV at −1, −0.32 eV at −2 and −0.02 eV at −3. The results include those changes, while the structures and the relaxation that follows a capture are the first cell's. Any other charge takes the change of the nearest one that was repeated. Counting from the valence-band top, the first cell alone gave (+3/+2) at 2.59 eV; (+2/+1) at 2.97 eV; (+1/0) at 3.24 eV; (0/−1) at 4.74 eV; (−1/−3) at 4.81 eV. Not all of that is settled. A still larger cell might move (−1/−2) and (−2/−3) by up to as much again, either way.", "It isn't clear whether one of its orbitals shifts with a band edge from r²SCAN to HSE06, which leaves its level (−2/−3) unsettled.", "At a charge of +3, it has 6 O at 1.96 Å, where La had 6 O at 2.45 Å. At a charge of +2, with one unpaired electron and 83% of the atoms' spin on one Mo, it has 6 O at 1.95 to 2.10 Å, where La had 6 O at 2.45 Å. At a charge of +1, with two unpaired electrons and 91% of the atoms' spin on one Mo, it has 6 O at 2.08 to 2.21 Å, where La had 6 O at 2.45 Å. At a charge of 0, with three unpaired electrons and 92% of the atoms' spin on one Mo, it has 6 O at 2.23 Å, where La had 6 O at 2.45 Å. At a charge of −1, with two unpaired electrons and 92% of the atoms' spin on one Mo, it has 3 O at 1.94 Å, where La had 6 O at 2.45 Å (of which 3 O are now 3.46 Å away), and lies 1.0 Å off the site.", "At a charge of +2 the defect can capture a hole from the valence-band top, which frees 2.54 eV. The atoms then move, by 1.8 amu^½ Å in mass-weighted distance, and give 1.05 eV to phonons, so the emission peaks at 1.49 eV. Of that relaxation, 0.35 eV is the correction for the cell's size, mostly for the ions' polarisation beyond it. The motion and its forces are only those within the cell. By the forces that set off that motion, the phonons' mean energy is 62 meV, and so the Huang–Rhys factor is 17. That makes the band 0.60 eV wide at half its height in the cold, and 0.66 eV at 300 K. The two states' parabolas cross 0.53 eV up, which is the classical barrier to capture without light. Any error in HSE06's gap passes into these energies. Stiff modes rule the phonons' mean energy, so the Huang–Rhys factor is a lower bound. This isn't the light of a transition within Mo's own d or f shells, which wasn't calculated. The hole is taken from its band's edge, though by this method it first traps itself in this crystal, by 0.36 eV, which would lower the zero-phonon line by as much. In our tests of an earlier version of this method in GaN, emission peaks were 0.15 to 0.9 eV too low, or 4 to 26% of its gap.", "Where Mo has a partly filled d or f shell, its levels are less sure, since r²SCAN misplaces such a shell. The spin isn't settled, since in the first supercell, with four unpaired electrons the charge of −3 lies only about 0.03 eV higher than with two. Much of the conduction-band bottom lies on La, whose 4f levels r²SCAN misplaces, so the defect's levels are less sure than usual. That near the conduction-band bottom, and at so high a charge, (−1/−2) may not lie in the gap at all, given the error of the correction for the cell's size.", "The energy at a charge of −3 turns on whether one of its orbitals shifts with a band edge from r²SCAN to HSE06, so neither that nor its levels are settled. Whether a charge more negative than −2 is stable isn't known, since that turns on an energy that this method can't give.", "These numbers aren't settled, and are only for information. With the Fermi level at the valence-band top, the formation energy came out at 16.41 eV at a charge of −3. Counted from the valence-band top, the runs put the level (−2/−3) at 4.88 eV.", "O₂ is taken as no richer than at 1000 K and 1 bar, and all else is at 0 K. With the Fermi level less than 2.24 eV above the valence-band top its energy is below zero, so it would form until it had pushed the Fermi level back.", "The level (0/−1) lies inside r²SCAN's own conduction band, and would leave the gap if it moved with that edge to HSE06's. The level (−1/−2) lies inside r²SCAN's own conduction band, and would leave the gap if it moved with that edge to HSE06's. The charge −1 is stable by only 0.01 eV, which is within this method's error, so it may not be stable at all. Its structure at a charge of −2 isn't described here, and may differ by bonds that are broken or made. HSE06 often makes so wide a gap too narrow, by a few tenths of an eV or, in the widest, by over 2 eV, so levels may lie further from one edge or both than is given, and one just inside the true gap may be missed. The edges' error also passes into the formation energies of charged states, and of those with a shallow or localised carrier.", "The chemical potentials rest on energies at 0 K in r²SCAN, by our DFT code, of the elements, the host and any competing phases, each relaxed within its symmetry and searched for lower magnetic states in small cells. Those phases were picked from lists of known and predicted crystals by earlier calculations and learned potentials' estimates, so one may have been missed. Unmeasured cells that seem to be only the host with a little of the guest weren't counted.", "The potentials depend on a compound of which our lists have no measured structure. If it isn't really so stable, the defect would usually cost less."], "on HSE06": ["Our DFT code then relaxed the perfect cell and ten of the defect's structures in HSE06, on the same lattice. The perfect cell's atoms moved by up to 0.01 Å, which gained 0.01 eV, and the defect's structures were given the same moves beforehand. The valence-band top and the gap of 4.94 eV are HSE06's by our DFT code for the crystal's own cell, whose atoms were relaxed likewise, but on a k-mesh and with its symmetry kept. That widened the gap by 0.02 eV.", "At each structure's end our DFT code searched for a lower electronic state, with the net spin free. The atoms were held in that search, so it can miss a state that is lower only once they have moved. For the states that count it found none more than 0.03 eV lower.", "At a charge of −2 the defect was also relaxed from the structure and spin that it has in DD-RSH-CAM, which gave the state that counts, whose gain on relaxing is from there.", "With r²SCAN, VASP also relaxed the states that are stable or nearly so in a larger supercell, of 160 atoms whose images lie 16.1 Å apart, and corrected them likewise. That changed their energies by +0.02 eV at +3, −0.02 eV at +2, −0.01 eV at +1, +0.01 eV at 0, −0.01 eV at −1, −0.32 eV at −2 and −0.02 eV at −3. HSE06 wasn't run in that cell, and its energies at those charges are given the same changes. A still larger cell might move a level by up to as much again, either way. Any other charge takes the change of the nearest one that was repeated.", "As the Fermi level rises through the gap, the defect's charge goes from +3 to +2, then +1, then 0, then −1, then −2. (+3/+2) lies 2.32 eV above the valence-band top and 2.63 eV below the conduction-band bottom. (+2/+1) lies 2.86 eV above the valence-band top and 2.08 eV below the conduction-band bottom. (+1/0) lies 3.21 eV above the valence-band top and 1.73 eV below the conduction-band bottom. (0/−1) lies 4.66 eV above the valence-band top and 0.28 eV below the conduction-band bottom. (−1/−2) lies 4.67 eV above the valence-band top and 0.27 eV below the conduction-band bottom.", "Counting from the valence-band top, the study from r²SCAN's energies, in HSE06's gap of 4.92 eV on r²SCAN's structure, has (+3/+2) at 2.54 eV; (+2/+1) at 2.97 eV; (+1/0) at 3.27 eV; (0/−1) at 4.72 eV; (−1/−2) at 4.74 eV; (−2/−3) at 4.88 eV. Not all of that study's levels are settled.", "At a charge of +3, it has 6 O at 1.95 Å, where La had 6 O at 2.45 Å. At a charge of +2, with one unpaired electron and 77% of the atoms' spin on one Mo, it has 6 O at 1.93 to 2.09 Å, where La had 6 O at 2.45 Å. At a charge of +1, with two unpaired electrons and 83% of the atoms' spin on one Mo, it has 6 O at 2.07 to 2.20 Å, where La had 6 O at 2.45 Å. At a charge of 0, with three unpaired electrons and 84% of the atoms' spin on one Mo, it has 6 O at 2.23 Å, where La had 6 O at 2.45 Å. At a charge of −1, with two unpaired electrons and 85% of the atoms' spin on one Mo, it has 3 O at 1.94 Å, where La had 6 O at 2.45 Å (of which 3 O are now 3.46 Å away), and lies 1.0 Å off the site.", "The defect's own relaxation in HSE06 gained 0.04 eV at +3, 0.03 eV at +2, 0.02 eV at +1, 0.00 eV at 0, 0.01 eV at −1, 0.01 eV at −2 and 0.02 eV at −3.", "At a charge of +3 the defect can capture an electron from the conduction-band bottom, which frees 2.63 eV. The atoms then move, by 1.8 amu^½ Å in mass-weighted distance, and give 1.06 eV to phonons, so the emission peaks at 1.57 eV. Of that relaxation, 0.32 eV is the correction for the cell's size, mostly for the ions' polarisation beyond it. The motion and its forces are only those within the cell. By the forces that set off that motion, the phonons' mean energy is 74 meV, and so the Huang–Rhys factor is 14. That makes the band 0.66 eV wide at half its height in the cold, and 0.70 eV at 300 K. The two states' parabolas cross 0.58 eV up, which is the classical barrier to capture without light. Any error in HSE06's gap passes into these energies. Stiff modes rule the phonons' mean energy, so the Huang–Rhys factor is a lower bound. This isn't the light of a transition within Mo's own d or f shells, which wasn't calculated. This hybrid's light, as it's calculated here, wasn't checked against measurement.", "Where Mo has a partly filled d or f shell, its levels are less sure, since its starting structures and spins come from semilocal functionals, and a hybrid too can misplace such a shell. Much of the conduction-band bottom lies on La, whose 4f levels r²SCAN misplaces, so the defect's levels are less sure than usual. That near the conduction-band bottom, and at so high a charge, (−1/−2) may not lie in the gap at all, given the error of the correction for the cell's size.", "The charge −1 is stable by only 0.01 eV, which is within this method's error, so it may not be stable at all. HSE06 often makes so wide a gap too narrow, by a few tenths of an eV or, in the widest, by over 2 eV, so levels may lie further from one edge or both than is given, and one just inside the true gap may be missed."], "on DD-RSH-CAM": ["Our DFT code then relaxed the perfect cell and ten of the defect's structures in DD-RSH-CAM, on the same lattice. The perfect cell's atoms moved by up to 0.01 Å, which gained 0.02 eV, and the defect's structures were given the same moves beforehand. The valence-band top and the gap of 6.22 eV are DD-RSH-CAM's by our DFT code for the crystal's own cell, whose atoms were relaxed likewise, but on a k-mesh and with its symmetry kept. That widened the gap by 0.03 eV. DD-RSH-CAM's share of exact exchange falls from 100% at short range to 25% at long range, which is the inverse of the crystal's electronic permittivity, and is half way between at 0.4 Å.", "At each structure's end our DFT code searched for a lower electronic state, with the net spin free. The atoms were held in that search, so it can miss a state that is lower only once they have moved. At a charge of −2 the state that counts is that search's, with three unpaired electrons, and lies 0.41 eV below the state with one unpaired electron from which the search began, which is part of its gain on relaxing.", "At a charge of −2 the defect was also relaxed from the structure and spin that it has in HSE06, which gave no clearly lower state that it holds tightly.", "With r²SCAN, VASP also relaxed the states that are stable or nearly so in a larger supercell, of 160 atoms whose images lie 16.1 Å apart, and corrected them likewise. That changed their energies by +0.02 eV at +3, −0.02 eV at +2, −0.01 eV at +1, +0.01 eV at 0, −0.01 eV at −1, −0.32 eV at −2 and −0.02 eV at −3. DD-RSH-CAM wasn't run in that cell, and its energies at those charges are given the same changes. A still larger cell might move a level by up to as much again, either way. Any other charge takes the change of the nearest one that was repeated.", "As the Fermi level rises through the gap, the defect's charge goes from +3 to +2, then +1, then 0, then −2, then −3. (+3/+2) lies 2.89 eV above the valence-band top and 3.33 eV below the conduction-band bottom. (+2/+1) lies 3.54 eV above the valence-band top and 2.68 eV below the conduction-band bottom. (+1/0) lies 3.89 eV above the valence-band top and 2.33 eV below the conduction-band bottom. (0/−2) lies 5.62 eV above the valence-band top and 0.60 eV below the conduction-band bottom. It takes more than one electron at once, but there the charge −1 lies 0.08 eV higher, so near that a negative U isn't shown. (−2/−3) lies 6.15 eV above the valence-band top and 0.07 eV below the conduction-band bottom.", "Counting from the valence-band top, the study from r²SCAN's energies, in HSE06's gap of 4.9 eV, has (+3/+2) at 2.54 eV; (+2/+1) at 2.97 eV; (+1/0) at 3.27 eV; (0/−1) at 4.72 eV; (−1/−2) at 4.74 eV; (−2/−3) at 4.88 eV. That puts (+3/+2) 2.38 eV, (+2/+1) 1.95 eV, (+1/0) 1.66 eV, (0/−1) 0.20 eV, (−1/−2) 0.19 eV and (−2/−3) 0.05 eV below HSE06's conduction-band bottom. Not all of that study's levels are settled.", "At a charge of +3, it has 6 O at 1.92 Å, where La had 6 O at 2.45 Å. At a charge of +2, with one unpaired electron and 77% of the atoms' spin on one Mo, it has 6 O at 1.91 to 2.08 Å, where La had 6 O at 2.45 Å. At a charge of +1, with two unpaired electrons and 85% of the atoms' spin on one Mo, it has 6 O at 2.06 to 2.20 Å, where La had 6 O at 2.45 Å. At a charge of 0, with three unpaired electrons and 86% of the atoms' spin on one Mo, it has 6 O at 2.23 Å, where La had 6 O at 2.45 Å. At a charge of −2, with three unpaired electrons and 83% of the atoms' spin on one Mo, it has 3 O at 2.02 to 2.14 Å, where La had 6 O at 2.45 Å (of which 3 O are now 3.37 to 3.64 Å away), and lies 1.0 Å off the site.", "The defect's own relaxation in DD-RSH-CAM gained 0.14 eV at +3, 0.09 eV at +2, 0.04 eV at +1, 0.00 eV at 0, 0.03 eV at −1, 0.47 eV at −2 and 0.04 eV at −3.", "At a charge of +3 the defect can capture an electron from the conduction-band bottom, which frees 3.33 eV. The atoms then move, by 1.9 amu^½ Å in mass-weighted distance, and give 1.24 eV to phonons, so the emission peaks at 2.08 eV. Of that relaxation, 0.36 eV is the correction for the cell's size, mostly for the ions' polarisation beyond it. The motion and its forces are only those within the cell. By the forces that set off that motion, the phonons' mean energy is 79 meV, and so the Huang–Rhys factor is 16. That makes the band 0.74 eV wide at half its height in the cold, and 0.77 eV at 300 K. The two states' parabolas cross 0.87 eV up, which is the classical barrier to capture without light. Any error in DD-RSH-CAM's gap passes into these energies. Stiff modes rule the phonons' mean energy, so the Huang–Rhys factor is a lower bound. This isn't the light of a transition within Mo's own d or f shells, which wasn't calculated. This hybrid's light, as it's calculated here, wasn't checked against measurement.", "Where Mo has a partly filled d or f shell, its levels are less sure, since its starting structures and spins come from semilocal functionals, and a hybrid too can misplace such a shell. Much of the conduction-band bottom lies on La, whose 4f levels r²SCAN misplaces, so the defect's levels are less sure than usual. That near the conduction-band bottom, and at so high a charge, (−2/−3) may not lie in the gap at all, given the error of the correction for the cell's size.", "In our tests on oxides of Zn, Cd or main-group metals, DD-RSH-CAM's gap was usually wider than the measured one, in nine of them by 0.7 eV on average. So this gap may be too wide, and levels may lie nearer one edge or both than is given."]}, "run_times": ["HSE06 single point, with a search for lower states, in our DFT code (80 atoms): 20 s on one H100.", "HSE06 relaxation, with a search for lower states, in our DFT code (80 atoms): 20 s on one H100.", "HSE06 band edges of the host in our DFT code (40 atoms): 65 s on 16 vCPUs (Intel Xeon).", "HSE06 relaxation of the host's own cell in our DFT code (40 atoms): 213 s on 8 vCPUs (Intel Xeon).", "HSE06 band edges of the host in our DFT code (40 atoms): 107 s on 8 vCPUs (AMD EPYC).", "HSE06 relaxation, with a search for lower states, in our DFT code, 11 runs (80 atoms): 1,337 to 11,442 s each on 8 vCPUs (AMD EPYC, Intel Xeon).", "DD-RSH-CAM single point, with a search for lower states, in our DFT code, 2 runs (80 atoms): 868 to 3,404 s each on 8 vCPUs (AMD EPYC, Intel Xeon).", "DD-RSH-CAM relaxation, with a search for lower states, in our DFT code, 12 runs (80 atoms): 792 to 26,531 s each on 8 vCPUs (AMD EPYC, Intel Xeon).", "DD-RSH-CAM band edges of the host in our DFT code (40 atoms): 56 s on 16 vCPUs (AMD EPYC).", "DD-RSH-CAM relaxation of the host's own cell in our DFT code (40 atoms): 200 s on 8 vCPUs (AMD EPYC).", "DD-RSH-CAM band edges of the host in our DFT code (40 atoms): 292 s on 8 vCPUs (Intel Xeon).", "HSE06 single point, with a search for lower states, in our DFT code (80 atoms): 1,925 s on 8 vCPUs (Intel Xeon).", "HSE06 single point of a reference in our DFT code, 2 runs (1 to 4 atoms): 21 to 67 s each on 8 vCPUs (AMD EPYC).", "r²SCAN single point, with a search for lower states, in our DFT code, 8 runs (80 atoms): 91 to 315 s each on 8 vCPUs (AMD EPYC, Intel Xeon).", "r²SCAN single point of a reference in our DFT code, 2 runs (1 to 4 atoms): 4 to 5 s each on 8 vCPUs (AMD EPYC).", "G₀W₀ of the host in our DFT code (40 atoms): 53 s on 16 vCPUs (AMD EPYC).", "G₀W₀ of a doped supercell in our DFT code (80 atoms): 111 s on 16 vCPUs (AMD EPYC)."]}